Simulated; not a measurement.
{"formula": "BaAuGe", "space_group": "P-6m2", "property": "Bader charges", "method": {"name": "r²SCAN, with Bader's analysis of the density", "program": "our DFT code", "known_error": "In our tests on over 100 crystals, our DFT code's and VASP's mean charges of an element differed by 0.01 e in the median, and by about 0.3 e at most, in perchlorates, where our DFT code's match a calculation with all the electrons."}, "notes": ["A Bader charge is not an oxidation state: in a salt it's usually smaller, and in an alloy it also counts how the atoms share the space.", "Our own script averages the atoms' charges, and gives any maximum of the density on a bond between two like atoms of a non-metal or metalloid to those atoms.", "Electrons between the atoms, as in an electride, count as an atom's unless the density has a maximum there.", "The values leave out spin–orbit coupling."], "values": {"mean_charges_e": {"Ba": 1.33, "Au": -0.93, "Ge": -0.39}, "mean_basin_volumes_Å3": {"Ba": 27.9, "Au": 30.5, "Ge": 26.4}}, "structure": {"cell": {"a": 4.47, "c": 4.897}, "sites": [["Ba", "1a", 0, 0, 0], ["Au", "1d", "1/3", "2/3", 0.5], ["Ge", "1f", "2/3", "1/3", 0.5]], "relaxed_in": "r²SCAN", "starting_structure": "a calculated one from the Alexandria database"}, "ground_state": {"method": "r²SCAN", "program": "our DFT code", "energy_above_hull_meV_per_atom": 37, "magnetic_order": "none"}, "run_times": {"this_property": ["Our DFT code, r²SCAN single point with Bader charges (3 atoms, 3,150 k-points): 30 s on 4 vCPUs (Intel Xeon)."]}}